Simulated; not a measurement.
{"formula": "BiB3O6", "space_group": "C2", "property": "the elastic constants, and the bulk, shear and Young's moduli", "method": {"name": "small strains, starting from the crystal as relaxed in BLYP", "program": "our DFT code", "run_in": "BLYP", "as_run": ["Our DFT code strained the relaxed crystal, in BLYP."], "by_quantity": ["bulk modulus: BLYP, Hill's mean"], "in_general": "The cell is strained slightly along each independent direction, its atoms are relaxed, and the elastic constants are read from the stresses, in the ground state's own method and magnetic order. The moduli are Hill's means for a dense polycrystal at 0 K. They say how a perfect crystal gives at first, and nothing of when it yields or breaks. Our DFT code, VASP or ABINIT gives the forces and stresses, and our own scripts fit the constants to them. Outside our DFT code they also relax the atoms, and they correct VASP's stress for its cutoff."}, "notes": ["Our DFT code strained the relaxed crystal, in BLYP."], "caution": "Some of these results are doubtful; see the notes after them.", "values": {"bulk_modulus_in_GPa": 48, "shear_modulus_in_GPa": 23, "Young's_modulus_in_GPa": 60}, "structure": {"cell": {"a": 6.872, "b": 5.731, "c": 6.802, "beta": 104.26}, "sites": [["Bi", "2a", 0, 0, 0], ["B", "2b", 0, 0.7883, 0.5], ["B", "4c", 0.2523, 0.6127, 0.3071], ["O", "4c", 0.0947, 0.9433, 0.6782], ["O", "4c", 0.1559, 0.6398, 0.4554], ["O", "4c", 0.2186, 0.731, 0.124]], "relaxed_in": "BLYP", "starting_structure": "a measured one from the Crystallography Open Database"}, "notes_on_the_results": {"notes": ["Elastic constants in GPa (atoms relaxed under strains of about 1%, x along a and y in the plane of a and b): C₁₁ = 144, C₁₂ = 68.0, C₁₃ = 57.0, C₂₂ = 52.4, C₂₃ = 14.9, C₃₃ = 115, C₄₄ = 6.7, C₅₅ = 53.4, C₆₆ = 62.9, C₁₅ = −42.9, C₂₅ = −5.4, C₃₅ = −57.9, C₄₆ = −7.6.", "A polycrystal, by Hill's mean: bulk modulus 47.5 GPa, shear modulus 23.4 GPa, Young's modulus 60.3 GPa, Poisson's ratio 0.29. The crystal is so anisotropic that the mean is only a rough guide, since Reuss's and Voigt's bounds put the bulk modulus between 29.3 and 65.8 GPa and the shear modulus between 10.8 and 36.1 GPa."]}, "run_times": {"this_calculation": ["Our DFT code, BLYP relaxation in a fixed cell for the elastic constants, 5 runs (10 atoms, 147 k-points): from 14 s (3 steps) to 40 s (9 steps) on 4 vCPUs (AMD EPYC), summing to 2.4 min.", "Our DFT code, BLYP relaxation in a fixed cell for the elastic constants, 4 runs (10 atoms, 147 k-points): from 13 s to 32 s (both of those: 7 steps) on 16 vCPUs (AMD EPYC), summing to 74 s.", "Together these used 29 vCPU-minutes."]}}